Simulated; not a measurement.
{"formula": "CuV2O6", "space_group": "C2/m", "property": "magnetic ordering temperature, exchange couplings and magnons", "method": {"name": "r²SCAN fit to collinear orders' energies, with a classical Monte Carlo", "program": "The DFT code and UppASD 6.0.2", "known_error": "Our tests had too few crystals with such spins to give its error."}, "notes": ["The couplings are from the energies of collinear orders, with the relaxed crystal held. 20 runs were made, in cells of up to 36 atoms. The k-meshes have 24 to 60 points.", "The magnons are from linear spin-wave theory without anisotropy.", "This fit gave KCuF₃ five times its measured temperature, so with spins on Cu its temperatures may be far too high.", "The Curie–Weiss temperature is much rougher than an ordering temperature, and can have the wrong sign where couplings compete.", "A coupling's neighbours are the number of such pairs that an atom of its first site has, on average.", "With the same couplings, quantum spins S would have mean-field and Curie–Weiss temperatures (S + 1)/S times as large as these classical ones.", "The remaining notes are on the crystal's structure and ground state.", "r²SCAN can choose the wrong magnetic order, or give one to a crystal that really has none."], "caution": "The crystal's structure or ground state is in some doubt; see the notes after the results.", "structure": {"cell": {"a": 9.199, "b": 3.502, "c": 6.507, "beta": 109.02}, "sites": [["Cu", "2a", 0, 0, 0], ["V", "4i", 0.1986, 0, 0.6646], ["O", "4i", 0.0372, 0, 0.7337], ["O", "4i", 0.3033, 0, 0.4278], ["O", "4i", 0.3464, 0, 0.892]], "relaxed_in": "r²SCAN", "starting_structure": "a calculated one from the Open Quantum Materials Database"}, "values": {"neel_temperature_K": 18, "mean_field_temperature_K": 25, "curie_weiss_temperature_K": -5.7, "model_keeps_the_order": true, "magnon_bandwidth_meV": 18, "fastest_magnon_speed_km_per_s": 6.5, "slowest_magnon_speed_km_per_s": 2.8, "mean_spins_with_what_they_induce_μB": {"Cu": 1.0}, "chief_couplings": [{"pair": "Cu–Cu", "distance_Å": 3.5, "neighbours": 2, "spins": "parallel", "J_meV": 1.26}, {"pair": "Cu–Cu", "distance_Å": 4.92, "neighbours": 4, "spins": "opposed", "J_meV": -0.32}, {"pair": "Cu–Cu", "distance_Å": 6.51, "neighbours": 2, "spins": "opposed", "J_meV": -1.28}, {"pair": "Cu–Cu", "distance_Å": 6.86, "neighbours": 4, "spins": "parallel", "J_meV": -0.01}, {"pair": "Cu–Cu", "distance_Å": 6.98, "neighbours": 4, "spins": "opposed", "J_meV": 0.02}, {"pair": "Cu–Cu", "distance_Å": 7.39, "neighbours": 4, "spins": "opposed", "J_meV": -0.04}]}, "measured": ["Measured on CuV2O6 (α, P-1): Néel temperature 22.4 K."], "ground_state": {"method": "r²SCAN", "program": "dft", "energy_above_hull_meV_per_atom": 8, "magnetic_order": "antiferromagnetic"}, "notes_on_the_results": {"notes": ["They are fitted to E = −Σ J e·e over pairs of unit vectors, so a positive J favours parallel spins. There are 7 couplings, out to 7.4 Å, which take in those of longer bonds. Of the couplings, 1 is too small to tell from none, and taken as none. The fit misses the energies by 0.01 meV per spin, where those energies span 5.7 meV per spin.", "All of one atom's couplings add up to: Cu +6.44 meV. In such a sum each counts as positive where it favours this order. In the model, parallel spins lie 4.0 meV per spin above this order, with the structure held.", "In the model this order is stable against every small turn, so no spiral, canting or other order lies lower.", "The remaining notes are on the crystal's structure and ground state.", "The crystal lies 8 meV per atom above another structure of this formula, one from the Materials Project in space group P-1.", "Without a U, the gap in r²SCAN of a compound with moments on an open d shell can be several times too narrow."]}, "run_times": {"this_property": ["r²SCAN single point, 6 runs (18 atoms, spin-polarised): from 13 s (54 k-points) to 25 s (48 k-points) on 4 vCPUs, summing to 1.7 min.", "r²SCAN single point, 14 runs (spin-polarised): from 9 s (18 atoms, 60 k-points) to 23 s (36 atoms, 32 k-points) on 16 vCPUs, summing to 3.2 min.", "UppASD, classical Heisenberg Monte Carlo temperature scan with the model's ground state and spin waves (2 spins and 20 couplings per cell, supercells of some thousands of spins): 23 s on 16 vCPUs (AMD EPYC).", "Together these used 64 vCPU-minutes."]}}